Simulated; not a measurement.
{"formula": "C15H9NO6", "space_group": "P2_1/m", "property": "relaxed structure and formation energy", "method": {"name": "r²SCAN+rVV10", "program": "dft", "known_error": "On molecular and organic crystals with hydrogen in our tests, none with a Hubbard U, it put 14 formation energies 0.1 eV per atom below their measured enthalpies, and made volumes 5% too small, on average. Its competing phases and elements may have used any of our builds. Put on one zero, their energies agreed within 0.13 meV per atom in nine of ten, but about one magnetic run in fifty ended in another state."}, "notes": ["The hull is built from a list of measured and predicted phases of these elements, in the same method. Most of those were relaxed by a learned potential and then loosely by DFT, which in a few left the potential's cell as it was.", "The formation energy leaves out zero-point energy, which matters with so much hydrogen.", "The cohesive energy is relative to free atoms, and not to free molecules.", "An organic compound can lie far above the hull and still keep, since its bonds change only over high barriers.", "The groups are judged by their atoms' distances, and leave out bonds to metals.", "A label such as C1 counts that element's sites, in the structure's order.", "The formation energy is relative to graphite, H₂ molecules, O₂ molecules and N₂ molecules.", "Our list of phases has no other structure of this formula, so none was compared."], "caution": "Some of these results are doubtful; see the notes after them.", "values": {"formation_energy_eV_per_atom": -0.172, "energy_above_hull_meV_per_atom": 413, "cohesive_energy_eV_per_atom": 5.29, "band_gap_eV": 1.65, "gap_is_direct": true, "least_direct_gap_eV": 1.65, "density_g_per_cm3": 1.55, "volume_Å3_per_atom": 10.31, "magnetic_order": "none", "covalent_groups_of_non_metals_per_formula_unit": {"C15H9NO6": 1}, "dimensions_of_bonding": 0, "is_polar": false, "nearest_neighbours_Å": {"H–O": 0.98, "C–H": 1.07, "C–O": 1.21, "O–N": 1.23, "C–C": 1.35}, "neighbours": {"C1, C7, C10 and C11": "1 H at 1.07 to 1.09 Å and 2 C at 1.35 to 1.44 Å (C–C–C 107 to 137°)", "C2 and C4": "1 H at 1.08 Å, 1 C at 1.35 to 1.39 Å and 1 O at 1.33 to 1.38 Å (C–C–O 110 to 111°)", "C3 and C9": "3 C at 1.39 to 1.47 Å", "C5": "2 C at 1.36 and 1.50 Å and 1 N at 1.41 Å", "C6": "1 O at 1.41 Å and 3 C (1 at 1.50 and 2 at 1.55 Å)", "C8": "1 O at 1.21 Å and 2 C at 1.47 and 1.55 Å", "H1, H3, H4, H5, H6 and H7": "1 C at 1.07 to 1.09 Å", "H2": "1 O at 0.98 Å, facing 2 O at 2.06 Å (O–H···O 134°)", "O1": "1 H at 0.98 Å and 1 C at 1.41 Å", "O2": "2 C at 1.33 and 1.38 Å (107° apart)", "O3 and O4": "1 N at 1.23 to 1.25 Å", "O5": "1 C at 1.21 Å", "N": "2 O at 1.23 and 1.25 Å (122° apart) and 1 C at 1.41 Å"}, "lowest_mixture_of_other_formulas": [{"formula": "C", "share_of_atoms": 0.435}, {"formula": "NH4HCO3", "space_group": "Pccn", "share_of_atoms": 0.323, "formation_energy_eV_per_atom": -0.965, "structure_is_from": "the Materials Project"}, {"formula": "H2O", "space_group": "R-3", "share_of_atoms": 0.194, "formation_energy_eV_per_atom": -1.067, "structure_is_from": "the Materials Project"}, {"formula": "CO2", "space_group": "Pa-3", "share_of_atoms": 0.048, "formation_energy_eV_per_atom": -1.384, "structure_is_from": "the Materials Project"}], "energy_above_that_mixture_meV_per_atom": 413}, "structure": {"cell": {"a": 7.383, "b": 7.713, "c": 11.255, "beta": 94.1}, "sites": [["C", "2e", 0.0108, 0.25, 0.1583], ["C", "2e", 0.0238, 0.25, 0.8343], ["C", "2e", 0.031, 0.25, 0.0335], ["C", "2e", 0.2057, 0.25, -0.0038], ["C", "2e", 0.8711, 0.25, 0.2309], ["C", "2e", 0.9028, 0.25, 0.364], ["C", "2e", 0.914, 0.25, 0.9251], ["C", "4f", 0.181, 0.5928, 0.5735], ["C", "4f", 0.2735, 0.6591, 0.4714], ["C", "4f", 0.3586, 0.5664, 0.3853], ["C", "4f", 0.4429, 0.6593, 0.2991], ["H", "2e", 0.0029, 0.25, 0.7388], ["H", "2e", 0.1186, 0.25, 0.478], ["H", "2e", 0.1407, 0.25, 0.2101], ["H", "2e", 0.3375, 0.25, 0.0447], ["H", "2e", 0.7686, 0.25, 0.9169], ["H", "4f", 0.3592, 0.0737, 0.3855], ["H", "4f", 0.5116, 0.5908, 0.2313], ["O", "2e", 0.0919, 0.25, 0.3917], ["O", "2e", 0.2035, 0.25, 0.8776], ["O", "2e", 0.574, 0.25, 0.2697], ["O", "2e", 0.6372, 0.25, 0.0842], ["O", "4f", 0.1614, 0.0569, 0.603], ["N", "2e", 0.6854, 0.25, 0.1913]], "relaxed_in": "r²SCAN+rVV10", "before_relaxation": {"source": "a measured one from the Crystallography Open Database", "space_group": "P2_1/m", "cell": {"a": 7.437, "b": 8.024, "c": 11.4, "beta": 92.67}, "sites": [["C", "2e", 0.0228, 0.25, 0.1642], ["C", "2e", 0.044, 0.25, 0.8447], ["C", "2e", 0.0483, 0.25, 0.0389], ["C", "2e", 0.215, 0.25, 0.001], ["C", "2e", 0.8853, 0.25, 0.2343], ["C", "2e", 0.9069, 0.25, 0.3666], ["C", "2e", 0.9374, 0.25, 0.9343], ["C", "4f", 0.179, 0.5991, 0.5723], ["C", "4f", 0.2732, 0.6632, 0.4705], ["C", "4f", 0.3563, 0.5743, 0.3833], ["C", "4f", 0.438, 0.6636, 0.2971], ["H", "2e", 0.0047, 0.25, 0.7661], ["H", "2e", 0.115, 0.25, 0.465], ["H", "2e", 0.1323, 0.25, 0.207], ["H", "2e", 0.3182, 0.25, 0.0503], ["H", "2e", 0.8122, 0.25, 0.9296], ["H", "4f", 0.3567, 0.0416, 0.3831], ["H", "4f", 0.4941, 0.6068, 0.2379], ["O", "2e", 0.0944, 0.25, 0.3953], ["O", "2e", 0.2165, 0.25, 0.8834], ["O", "2e", 0.5844, 0.25, 0.2666], ["O", "2e", 0.6598, 0.25, 0.0909], ["O", "4f", 0.1614, 0.0439, 0.6024], ["N", "2e", 0.6999, 0.25, 0.194]]}}, "measured": ["Measured at an unlisted temperature: a = 7.437 Å, b = 8.024 Å, c = 11.400 Å and β = 92.67° (Deb et al., Organic letters, 2006; COD 1505888). The relaxed volume is 5.9% smaller. In the measured cell, the relaxed fractional coordinates put every atom but H within 0.20 Å of its measured place, and every H within 0.35 Å. A measured place of H is often rough, above all where it was found with X-rays, which hardly see H and put it too near the atom that it is bonded to. One N atom's 2 nearest O in the measured crystal lie at a mean of 1.21 Å, and in the relaxed one the same atoms lie at a mean of 1.24 Å. Either the calculation or the measurement may be at fault, since published coordinates are often much less sure than the cell."], "notes_on_the_results": {"notes": ["DFT reaches this structure both by itself and after a learned potential has taken the relaxation's first steps. No distortion of lower symmetry was looked for, except any that an order of spins or orbitals brings, so the crystal may be unstable against one.", "Its volume ends 6% smaller than in the measured structure from which it began. The calculation leaves out thermal and zero-point expansion.", "The strongest bonds, judged by their lengths, form separate C₁₅H₉O₆N groups, and the shortest contact between those is H–O at 2.06 Å. Between atoms other than H it is O–O at 2.82 Å.", "No moments survive from a start with parallel spins.", "The band gap is direct, at the zone-boundary point k = (0.5, 0, −0.5). The valence bands are as high at the zone-boundary point k = (0, 0, 0.5), to within 0.01 eV. Here k is in the reciprocal axes of the conventional cell.", "In our tests on crystals of molecules, so narrow a gap in r²SCAN+rVV10 was typically 25 to 40% narrower than HSE06's, which may itself be too narrow."]}, "run_times": {"relaxation_and_ground_state": ["The learned potential PET-MAD, first guess at the structure, which DFT may not use (62 atoms): 48 s on 4 vCPUs (AMD EPYC).", "r²SCAN+rVV10 single point, 2 runs (62 atoms, 18 k-points, spin-polarised): 19 to 25 s each on 16 vCPUs (Intel Xeon).", "r²SCAN+rVV10 relaxation, 3 runs (62 atoms): from 25 s (60 k-points, 2 steps) to 72 s (18 k-points, 13 steps) on 16 vCPUs (Intel Xeon), summing to 2.2 min.", "r²SCAN+rVV10 single point with band energies, 2 runs (62 atoms, 18 k-points): 26 s (bands at 33 k-points) and 42 s (bands at 69 k-points) on 16 vCPUs (Intel Xeon).", "Together these used 69 vCPU-minutes."]}}